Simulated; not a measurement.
{"formula": "La3Ru2B2N3", "space_group": "I4/mmm", "property": "Mössbauer parameters", "of": {"nucleus": "99Ru"}, "method": {"name": "r²SCAN", "program": "dft", "known_error": "In our tests its isomer shifts missed 11 measured ones by 0.06 mm/s on average, of a range of 1.9."}, "notes": ["The parameters are for atoms at rest. Velocities are for the γ ray of 89.4 keV. The coupling is eQVzz, for the excited level's tabulated quadrupole moment Q of +231 mb (Stone, IAEA, INDC(NDS)-0833, 2021).", "The isomer shift is against Ru metal, from the density at the nucleus by a straight line that is fitted to the measured shifts of 11 sites. Four of those are complex ions, which we calculated in salts of our own choice. We haven't compared this nucleus's calculated couplings with measured ones."], "structure": {"cell": {"a": 3.77, "c": 20.99}, "sites": [["La", "2a", 0, 0, 0], ["La", "4e", 0, 0, 0.3744], ["Ru", "4d", 0, 0.5, 0.25], ["B", "4e", 0, 0, 0.1904], ["N", "2b", 0, 0, 0.5], ["N", "4e", 0, 0, 0.1204]], "relaxed_in": "r²SCAN", "starting_structure": "a calculated one, made by putting other elements into a structure from the Materials Project or the Crystallography Open Database and relaxing it with the learned potential PET-OMat"}, "values": {"sites": {"Ru": {"isomer_shift_mm_per_s": -0.03, "quadrupole_coupling_mm_per_s": 0.7, "Vzz_1e21_V_per_m2": 8.99, "asymmetry": 0, "Vzz_axis": "along c"}}}, "ground_state": {"method": "r²SCAN", "program": "dft", "energy_above_hull_meV_per_atom": 12, "magnetic_order": "none"}, "notes_on_the_results": {"notes": ["By Löwdin's projections, Ru's d orbitals hold 7.25 electrons, and dxy + dx²−y² − (dxz + dyz)/2 − dz² is −0.21, with z along the axis of Vzz. These counts move charge from anions to cations, so they compare only between sites with like neighbours, and to about 0.03 electron. A positive imbalance makes Vzz more positive, but uneven p orbitals, which aren't counted, often outweigh it."]}, "run_times": {"this_property": ["r²SCAN single point with electric field gradients, 2 runs (10 atoms): 10 s (1,323 k-points) and 14 s (3,125 k-points) on 16 vCPUs (AMD EPYC).", "r²SCAN single point (10 atoms, 675 k-points): 18 s on 4 vCPUs (AMD EPYC).", "Together these used 7.6 vCPU-minutes."]}}